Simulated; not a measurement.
{"formula": "KGeON", "space_group": "Pca2_1", "property": "Pockels effect", "method": {"name": "r²SCAN perturbation theory for χ⁽²⁾, the Raman tensors, the Born charges and the vibrations at Γ, in a clamped cell at 0 K and at low optical frequency", "program": "The DFT code, with our own scripts for combining those by Veithen, Gonze and Ghosez's formula", "known_error": "In our tests on ten bulk crystals with gaps over 1.5 eV in r²SCAN, a main entry was typically 16% from the measured one and 0.6 to 1.3 times it, but three or four times off against films of AlN and GaN, and other entries were rougher."}, "notes": ["r is in Voigt's notation, with x, y and z along a, b and c. Symmetry gives the entries that aren't listed, and all change sign in the inverted crystal.", "Each largest value is over all polarisations of the light and directions of the field. The field's sense, which isn't given, is the one that makes r positive, and its parts' signs follow that.", "A field E changes the refractive index n by −n³rE/2.", "The remaining notes are on the crystal's structure and ground state.", "The gap in r²SCAN is typically 20 to 30% too narrow, by our tests."], "structure": {"cell": {"a": 5.744, "b": 8.073, "c": 5.23}, "sites": [["K", "4a", 0.0461, 0.1372, 0], ["Ge", "4a", 0.091, 0.5949, 0.0302], ["O", "4a", 0.0295, 0.8044, 0.9964], ["N", "4a", 0.127, 0.5413, 0.3748]], "relaxed_in": "r²SCAN", "starting_structure": "a calculated one from the Materials Project"}, "values": {"largest_r_pm_per_V": 0.78, "largest_n3r_pm_per_V": 5.25, "largest_n3r_over_the_permittivity_along_the_field_pm_per_V": 0.72, "of_the_largest_r": {"light_polarised": "along c", "field": "along c", "electrons_part_pm_per_V": 0.93, "ions_part_pm_per_V": -0.15, "clamped_permittivity_along_the_field": 7.29, "vibrations_that_give_most": [{"frequency_cm-1": 685, "part_pm_per_V": -0.46, "kinetic_energy": "87% on N and 13% on Ge"}, {"frequency_cm-1": 286, "part_pm_per_V": 0.36, "kinetic_energy": "74% on O and 20% on Ge"}, {"frequency_cm-1": 117, "part_pm_per_V": -0.34, "kinetic_energy": "56% on K, 21% on Ge and 16% on N"}]}, "r_pm_per_V": {"r33": -0.78, "r13": 0.71, "r51": 0.51, "r23": 0.42, "r42": 0.4}, "electrons_parts_pm_per_V": {"r33": -0.93, "r13": 0.37, "r51": 0.35, "r23": 0.26, "r42": 0.22}, "ions_parts_pm_per_V": {"r33": 0.15, "r13": 0.34, "r51": 0.16, "r23": 0.16, "r42": 0.18}, "refractive_indices_for_light_polarised": {"along a": 1.853, "along b": 1.759, "along c": 1.885}}, "ground_state": {"method": "r²SCAN", "program": "dft", "energy_above_hull_meV_per_atom": 0, "magnetic_order": "none"}, "notes_on_the_results": {"notes": ["The electrons' response keeps r²SCAN's own gap, which is about 3.5 eV on its k-mesh, though a mesh can miss the band edges. The cell is clamped, as above its acoustic resonances, so the part that a piezoelectric strain adds is left out.", "The product n³r is largest for about the same light and field as r.", "The ratio of n³r to the clamped permittivity along the field is largest for about the same light and field as r."]}, "run_times": {"this_property": ["r²SCAN DFPT Raman tensors and χ⁽²⁾ with their ground state (16 atoms, 18 k-points, 120-point k-mesh for the density and further k-points of its own for the field's response): 1.7 min on 16 vCPUs (Intel Xeon).", "r²SCAN DFPT Γ-point phonons, permittivity and Born charges with their ground state (16 atoms, 36 k-points, further k-points of its own for the field's response): 3.5 min on 4 vCPUs (Intel Xeon Platinum 8375C).", "Together these used 41 vCPU-minutes."]}}